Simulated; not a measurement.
{"formula": "SrCa2Se3", "space_group": "P-3m1", "property": "effective masses", "method": {"name": "r²SCAN+rVV10 without spin–orbit coupling or phonons, as the bare bands' conductivity masses, averaged over each edge's carriers at 300 K", "program": "The DFT code and BoltzTraP2 26.3.1", "known_error": "In our tests against HSE06 with spin–orbit coupling, r²SCAN's mean masses were 8% off for the electrons of 12 semiconductors and 13% off for the holes of nine, which were mostly too light."}, "notes": ["A carrier's mass is the harmonic mean over directions.", "The distance to the next band is the least at one k-point, among the states within 0.1 eV of the edge.", "The remaining notes are on the crystal's structure and ground state.", "The gap in r²SCAN+rVV10 is typically 20 to 30% too narrow, by our tests."], "structure": {"cell": {"a": 4.255, "c": 10.437}, "sites": [["Sr", "1a", 0, 0, 0], ["Ca", "2d", "1/3", "2/3", 0.3388], ["Se", "1b", 0, 0, 0.5], ["Se", "2d", "1/3", "2/3", 0.8217]], "relaxed_in": "r²SCAN+rVV10", "starting_structure": "a calculated one from the Open Quantum Materials Database"}, "values": {"electron_mass_mₑ": 0.4, "electron_density_of_states_mass_mₑ": 1.0, "effective_density_of_conduction_states_at_300_K_per_cm3": 2.5e+19, "conduction_bottom_at": "M", "distance_to_the_next_conduction_band_eV": 1.6, "hole_mass_mₑ": 0.78, "hole_masses_by_direction_mₑ": {"in the ab plane": 0.79, "along c": 0.76}, "hole_density_of_states_mass_mₑ": 1.2, "effective_density_of_valence_states_at_300_K_per_cm3": 3.1e+19, "valence_top_at": "Γ", "distance_to_the_next_valence_band_eV": 0.0}, "ground_state": {"method": "r²SCAN+rVV10", "program": "dft", "energy_above_hull_meV_per_atom": 9, "magnetic_order": "none"}, "run_times": {"this_property": ["r²SCAN+rVV10 single point with band energies, 2 runs (6 atoms, 81 k-points): 10 s (bands at 50 k-points) and 14 s (bands at 117 k-points) on 4 vCPUs (AMD EPYC).", "r²SCAN+rVV10 single point with band energies, 4 runs (6 atoms, 81 k-points): from 6 s to 14 s (both of those: bands at 320 k-points) on 16 vCPUs (AMD EPYC), summing to 38 s.", "BoltzTraP2, band interpolation and Boltzmann transport (6 atoms, 5 bands, 573 irreducible k-points): 32 s on 4 vCPUs (Intel Xeon).", "Together these used 14 vCPU-minutes."]}}